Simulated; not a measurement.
{"formula": "TaNb6Mo2", "space_group": "C2/m", "property": "Bader charges", "method": {"name": "r²SCAN, with Bader's analysis of the density", "program": "our DFT code", "known_error": "In our tests on over 100 crystals, our DFT code's and VASP's mean charges of an element differed by 0.01 e in the median, and by about 0.3 e at most, in perchlorates, where our DFT code's match a calculation with all the electrons."}, "notes": ["Sites are numbered by element in the order of the structure's list, and are given only where an element's atoms differ by 0.05 e or more.", "A Bader charge is not an oxidation state: in a salt it's usually smaller, and in an alloy it also counts how the atoms share the space.", "Our own script averages the atoms' charges, and gives any maximum of the density on a bond between two like atoms of a non-metal or metalloid to those atoms.", "Electrons between the atoms, as in an electride, count as an atom's unless the density has a maximum there.", "The values leave out spin–orbit coupling."], "values": {"mean_charges_e": {"Ta": 0.23, "Nb": 0.19, "Mo": -0.7}, "charges_of_unlike_sites_e": {"Nb1": 0.17, "Nb2": 0.23, "Nb3": 0.18}, "mean_basin_volumes_Å3": {"Ta": 17.5, "Nb": 16.9, "Mo": 18.9}}, "structure": {"cell": {"a": 10.423, "b": 3.248, "c": 9.856, "beta": 110.05}, "sites": [["Ta", "2a", 0, 0, 0], ["Nb", "4i", 0.0046, 0, 0.3287], ["Nb", "4i", 0.3264, 0, 0.1135], ["Nb", "4i", 0.3309, 0, 0.4383], ["Mo", "4i", 0.3353, 0, 0.7781]], "relaxed_in": "r²SCAN", "starting_structure": "a calculated one from the Alexandria database"}, "ground_state": {"method": "r²SCAN", "program": "our DFT code", "energy_above_hull_meV_per_atom": 5, "magnetic_order": "none"}, "run_times": {"this_property": ["Our DFT code, r²SCAN single point with Bader charges (9 atoms, 576 k-points): 16 s on 16 vCPUs (AMD EPYC)."]}}